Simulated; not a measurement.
{"property": "charge levels of a point defect", "host": "zinc-blende InP", "formula": "InP", "space_group": "F-43m", "defect": "C on a site of P", "symbol": "C_P", "method": "The defects' values and the gaps are calculated by DFT, and not measured. The main ones are the hybrid HSE06's, with r²SCAN's beside them where those were obtained. The program is the DFT code, a plane-wave PAW code, at 420 eV, with one mean-value k-point in each supercell. In every functional the cell is held at r²SCAN's lattice, and the host's sites and the distances between them are r²SCAN's. At each charge r²SCAN relaxed many starts in the small cell (sites, bonds made or broken, spins and random moves), and the best of those in the main cell. HSE06 then relaxed the best few at the charges that might be stable, with further starts where a carrier might settle on one atom. In the main cell the lowest states' energies add r²SCAN's change from that k-point to a 2×2×2 mesh. Charged cells have Kumagai and Oba's correction (Phys. Rev. B 89, 195205), by our own code, with the static permittivity. Band edges are the perfect crystal's in the same functional, a hybrid's from a coarse mesh plus r²SCAN's change to a fine one, and they aren't shifted to the measured gap. As a check of the size, r²SCAN's lowest structures were relaxed again in the large cell. There is no spin–orbit coupling, dispersion term or vibrational energy. Each run's spin is collinear and fixed. Open shells with no net spin were tried only on dangling bonds in a covalent crystal, or where some moments had turned over by themselves. Holes on separate anions were mostly tried only with parallel spins, so their net spin is undecided.", "known_error": "Against 60 measured levels of pairs, most of them in Si and none a deep one in an oxide, this method's HSE06 missed by 0.09 eV on average and by at most 0.42, so close levels or spins may be in the wrong order, and 14 of the 60 came out metastable or at or beyond a band's edge. Against 18 measured binding energies HSE06 missed by 0.21 eV on average and by at most 0.74, nearly always binding too strongly. Other functionals' values weren't checked against measurements. Levels in wide-gap oxides and nitrides are probably less sure, since they move with the share of exact exchange. The large cell moved about 95% of r²SCAN's levels and bindings by 0.09 eV or less, though it tends to move a layered host's further. Searching 61 defects again, with three times the random moves, found a lower state in HSE06 for 5 of them, by 0.2 to 0.5 eV, and at 7 of 183 stable charges.", "definitions": "Each charge has the lowest sites, shape and spin that were found for it, so a level may join states on unlike sites. Levels are thermodynamic. Stable charges, structures and unlabelled values are HSE06's. A level at or just beyond an edge is of a localised state, and may lie inside the real gap, above all where HSE06's is too narrow. Another functional's values are for the same charges, from its own valence band, and may lie outside its own gap. They're left out where no such state was obtained in it, or its lowest isn't counted. A state isn't counted if a carrier has over 30% of its weight spread on the far half of the atoms, so shallow, hydrogen-like levels are missing, and such a donor or acceptor shows as charged across the gap. Nor is one in which the host breaks down at an extreme charge, by joining its anions with more holes than the parts bring or by further atoms leaving their sites, though most that have a milder charge's shape do count, as do most pairs with v_O at +2. Such states weren't searched in full. A state's energy is its cell's less the perfect cell's, with its electrons exchanged at the valence band's top and no reservoir for its atoms. Its nearest atoms are in Å from its middle. An atom's moment is the spin in its share of the cell, which can be a neighbour's dangling bond's. A small v is a vacancy.", "notes_with_values_in_HSE06_unless_they_name_another_method": [], "band_gap_eV": {"HSE06": 1.35, "r2SCAN": 1.03}, "stable_charges_in_HSE06": [-1], "charge_transition_levels": [], "states": [{"method": "HSE06", "charge": -1, "stable_for_fermi_levels_eV": [0.0, 1.35], "net_spin_μB": 0, "structure": "One C lies on a 4-fold site of P, with 4 In at 2.22 Å.", "energy_eV": {"HSE06": 509.288}, "of_which_Kumagai_Oba_correction_eV": 0.11, "nearest_atoms": ["C 0.00 0.00 0.00", "In 1.28 1.28 -1.28", "In -1.28 -1.28 -1.28", "In -1.28 1.28 1.28", "In 1.28 -1.28 1.28"]}], "search": {"charges_tried": [-3, -2, -1, 0, 1], "r2SCAN_relaxations_in_the_small_cell": 269, "r2SCAN_relaxations_in_the_main_cell": 15, "HSE06_relaxations": 1}, "host_crystal": {"lattice": "relaxed in r²SCAN", "primitive_cell_Å": ["2.9536 -2.9536 0.0000", "-2.9536 0.0000 -2.9536", "2.9536 2.9536 0.0000"], "atoms_Å": ["In 0.0000 0.0000 0.0000", "P 1.4768 -1.4768 -1.4768"], "static_permittivity_in_r2SCAN_xx_yy_zz": [12.7, 12.7, 12.7], "supercells": {"small": {"atoms": 64, "nearest_image_Å": 11.8}, "main": {"atoms": 216, "nearest_image_Å": 17.7, "matrix": [[-3, -6, -3], [-3, 0, 3], [-3, 0, -3]], "k_point": [0.23, -0.23, -0.25]}, "large": {"atoms": 512, "nearest_image_Å": 23.6}}}, "run_times": ["search of many r²SCAN relaxations, four at a time, in the small cell, 5 runs (64 atoms): 999 to 1,847 s each on 16 vCPUs (AMD EPYC).", "r²SCAN relaxation, in the main cell, 16 runs: 4 to 14 s each on one H100.", "HSE06 band edges, in the primitive cell (2 atoms): 10 s on 32 vCPUs (AMD EPYC).", "r²SCAN band edges, in the primitive cell, 2 runs (2 atoms): 5 to 24 s each on 32 vCPUs (AMD EPYC).", "HSE06 relaxation, in the main cell, 2 runs: 12 to 14 s each on one H100.", "r²SCAN single point, in the main cell on 2×2×2 k-points, 7 runs: 8 to 15 s each on one H100.", "r²SCAN single point, in the main cell: 4 s on one H100.", "r²SCAN relaxation, in the large cell, 2 runs: 12 to 17 s each on one H100."]}